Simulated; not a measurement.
{"formula": "Pd9Te4", "space_group": "P2_1/c", "property": "surface energy and work function", "of": {"face": "(0 0 1)", "termination": "Te, with Pd4Te at 0.37 Å beneath it as cut"}, "method": {"name": "r²SCAN on a slab", "program": "dft", "known_error": "In our r²SCAN tests, work functions were 0.2 eV too low on average and up to 0.7 (37 faces of 16 crystals), and five elements' mean surface energies within 21% of measurement; compounds' are untested."}, "notes": ["The surface stress is rough: in our test on one face of a metal, it went from 0.8 to 1.9 N/m with the mesh and the thickness.", "The cut breaks 17.0 Pd–Te (2.61 to 3.09 Å) and 13.2 Pd–Pd (2.75 to 3.00 Å) bonds per nm², for the two new faces together.", "The slab is bare and stoichiometric. A learned potential (PET-OMat) chose its cut and starting positions, from which r²SCAN relaxed it. A reconstruction may have been missed, and no other thickness was tried.", "The values leave out spin–orbit coupling."], "structure": {"cell": {"a": 7.517, "b": 14.083, "c": 8.956, "beta": 91.58}, "sites": [["Pd", "4e", -0.0042, 0.1325, 0.1923], ["Pd", "4e", 0.0854, 0.5639, 0.6064], ["Pd", "4e", 0.1524, 0.1708, 0.7015], ["Pd", "4e", 0.2269, 0.6929, 0.8241], ["Pd", "4e", 0.2897, 0.1778, 0.3948], ["Pd", "4e", 0.3348, 0.642, 0.1386], ["Pd", "4e", 0.3916, 0.0474, 0.1427], ["Pd", "4e", 0.4567, 0.0619, 0.6118], ["Pd", "4e", 0.4916, 0.6507, 0.6093], ["Te", "4e", 0.0417, 0.7487, 0.067], ["Te", "4e", 0.2062, 0.5053, 0.8882], ["Te", "4e", 0.253, 0.0041, 0.8537], ["Te", "4e", 0.4498, 0.2376, 0.142]], "relaxed_in": "r²SCAN", "starting_structure": "a measured one from the Crystallography Open Database", "slab": {"atoms": 104, "thickness_A": 17.9, "surface_cell": {"a": 7.52, "b": 14.08, "gamma": 90.0}}}, "values": {"surface_energy_J_per_m2": 0.76, "work_function_eV": 4.68, "tensile_surface_stress_averaged_over_directions_N_per_m": 1.1, "outer_atoms_move_out_from_slab_middle_A": {"Te": -0.07}}, "ground_state": {"method": "r²SCAN", "program": "dft", "energy_above_hull_meV_per_atom": 7, "magnetic_order": "none"}, "notes_on_the_results": {"notes": ["Another cut of this face gives 0.76 J/m²."]}, "run_times": {"this_property": ["The learned potential PET-OMat, first guess at the structure, which DFT may not use (52 atoms): 11 s on 4 vCPUs (AMD EPYC).", "The learned potential PET-OMat, screening and relaxations of candidate slabs, 3 runs (at most 112 atoms): from 2.8 min (1 face) to 13 min (11 faces) on 16 vCPUs (AMD EPYC), summing to 19 min.", "r²SCAN relaxation in a fixed cell, 2 runs (104 atoms, 15 k-points, cell with vacuum): 2.8 min (6 steps) and 6.4 min (5 steps) on 16 vCPUs.", "r²SCAN single point, 2 runs: 3.7 min (104 atoms, 28 k-points, cell with vacuum) and 5.5 min (52 atoms, 280 k-points) on 16 vCPUs (AMD EPYC).", "r²SCAN single point, 2 runs: 8 s (52 atoms, 256 k-points) and 10 s (104 atoms, 32 k-points, cell with vacuum) on one H100 GPU.", "r²SCAN relaxation in a fixed cell, 3 runs (cell with vacuum): from 6.3 min (52 atoms, 25 k-points, 10 steps) to 12 min (104 atoms, 15 k-points, 13 steps) on 16 vCPUs (AMD EPYC), summing to 27 min.", "r²SCAN single point, 4 runs: from 3.2 min (52 atoms, 56 k-points, cell with vacuum) to 7.1 min (104 atoms, 32 k-points, cell with vacuum) on 16 vCPUs (AMD EPYC), summing to 17 min.", "Together these used 22 vCPU-hours and 18 s of an H100.", "These runs were for 5 cuts of its faces together."]}}